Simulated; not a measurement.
{"formula": "In", "space_group": "Fm-3m", "property": "the elastic constants, and the bulk, shear and Young's moduli", "method": {"name": "small strains, starting from the crystal as relaxed in rVV10", "program": "VASP 6.6.1", "run_in": "rVV10", "as_run": ["VASP strained the relaxed crystal, in rVV10."], "by_quantity": ["elastic constant C₁₁, elastic constant C₁₂, elastic constant C₁₃, elastic constant C₃₃, elastic constant C₄₄, elastic constant C₆₆: rVV10; in the listed cell's axes, as a mean over any domains of the calculated Fm-3m structure"], "in_general": "The cell is strained slightly along each independent direction, its atoms are relaxed, and the elastic constants are read from the stresses, in the ground state's own method and magnetic order. The moduli are Hill's means for a dense polycrystal at 0 K. They say how a perfect crystal gives at first, and nothing of when it yields or breaks. Our DFT code, VASP or ABINIT gives the forces and stresses, and our own scripts fit the constants to them. Outside our DFT code they also relax the atoms, and they correct VASP's stress for its cutoff."}, "notes": ["VASP strained the relaxed crystal, in rVV10."], "caution": "Some of these results are doubtful; see the notes after them.", "values": {"bulk_modulus_in_GPa": 34, "shear_modulus_in_GPa": 3, "Young's_modulus_in_GPa": 7}, "structure": {"cell": {"a": 4.836}, "sites": [["In", "4a", 0, 0, 0]], "relaxed_in": "rVV10", "starting_structure": "a measured one from the Crystallography Open Database"}, "notes_on_the_results": {"notes": ["Elastic constants in GPa (atoms relaxed under strains of about 2%): C₁₁ = 35.1, C₁₂ = 33.8, C₄₄ = 5.8.", "A polycrystal, by Hill's mean: bulk modulus 34.3 GPa, shear modulus 2.5 GPa, Young's modulus 7.4 GPa, Poisson's ratio 0.46. The crystal is so anisotropic that the mean is only a rough guide, since Reuss's and Voigt's bounds put the shear modulus between 1.3 and 3.7 GPa."]}, "run_times": {"this_calculation": ["The learned potential PET-OMat, finite-difference Hessian to precondition DFT's relaxation, 4 runs (1 atom): 1 s each on 4 vCPUs (AMD EPYC), summing to 4 s.", "VASP, rVV10 relaxation in a fixed cell for the elastic constants, 4 runs (1 atom, 24×24×24 k-mesh, 1 step): 82 s to 2.8 min each on 16 vCPUs (AMD EPYC), summing to 8.8 min.", "Together these used 2.3 vCPU-hours."]}}